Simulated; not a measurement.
{"formula": "K3Y2SbTe6", "space_group": "C2/m", "property": "Bader charges", "method": {"name": "r²SCAN+rVV10, with Bader's analysis of the density", "program": "our DFT code", "known_error": "In our tests on over 100 crystals, our DFT code's and VASP's mean charges of an element differed by 0.01 e in the median, and by about 0.3 e at most, in perchlorates, where our DFT code's match a calculation with all the electrons."}, "notes": ["A Bader charge is not an oxidation state: in a salt it's usually smaller, and in an alloy it also counts how the atoms share the space.", "Our own script averages the atoms' charges, and gives any maximum of the density on a bond between two like atoms of a non-metal or metalloid to those atoms.", "The values leave out spin–orbit coupling.", "The remaining notes are on the crystal's structure and ground state.", "The gap in r²SCAN+rVV10 is typically 20 to 30% too narrow, by our tests.", "With spin–orbit coupling a gap in r²SCAN+rVV10 is usually too narrow, so it needn't be nearer the real one than the gap without."], "values": {"mean_charges_e": {"K": 0.79, "Y": 1.88, "Sb": 0.77, "Te": -1.15}, "mean_basin_volumes_Å3": {"K": 22.4, "Y": 16.7, "Sb": 24.9, "Te": 49.2}}, "structure": {"cell": {"a": 7.752, "b": 13.426, "c": 8.488, "beta": 107.72}, "sites": [["K", "2a", 0, 0, 0], ["K", "4g", 0, 0.3336, 0], ["Y", "4h", 0, 0.1667, 0.5], ["Sb", "2d", 0, 0.5, 0.5], ["Te", "4i", 0.2383, 0, 0.7099], ["Te", "8j", 0.2359, 0.3341, 0.7101]], "relaxed_in": "r²SCAN+rVV10", "starting_structure": "a calculated one from the Alexandria database"}, "ground_state": {"method": "r²SCAN+rVV10", "program": "our DFT code", "energy_above_hull_meV_per_atom": 1, "magnetic_order": "none"}, "run_times": {"this_property": ["Our DFT code, r²SCAN+rVV10 single point with Bader charges (12 atoms, 100 k-points): 19 s on 16 vCPUs (Intel Xeon)."]}}